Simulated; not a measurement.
{"formula": "Cr5B3", "space_group": "I4/mcm", "property": "barrier to an atom's migration", "of": {"atom": "Cr", "mechanism": "vacancy", "path": "the easiest that leads in all three directions"}, "method": {"name": "r²SCAN in a supercell, on paths from nudged elastic bands in the learned potential PET-MAD", "program": "The DFT code, with UPET 0.3.1 and ASE 3.30 for the paths"}, "notes": ["The barrier is the least energy, above the lowest form of one isolated vacancy, at which the hops that were found join into one network in three directions. The energy to make the vacancy, its binding to other defects, and zero-point motion are left out.", "The supercell has 64 atoms and repeats every 7.7 Å, with the crystal's lattice held. The vacancy is neutral, since the crystal is a metal.", "The potential's own figures and the size corrections come from structures that the learned potential PET-MAD relaxed and DFT didn't. The potential was trained on r²SCAN.", "Each energy has its own size correction, for the strain between the defect and its periodic copies, which the potential finds in a cell of 256 atoms.", "An element's sites are numbered in the order in which the structure lists them.", "The search follows a limited number of forms and hops, and can miss a lower path.", "Fixed settings of the search for hops, unless a run says otherwise: BFGS relaxes the defect's forms to 0.015 eV/Å or for 150 steps, whichever comes first. Each hop is first relaxed halfway along, in up to 5 of the roomiest ways past the atoms in between. Only hops that may bear on a barrier, and a few more, get a band, by one of those ways. Another way gets one only if its middle lies below that band's top, so a lower way can be missed. A band starts with 5 to 9 images between its ends, and has springs of 1 eV/Å² and the improved tangent. FIRE moves it to 0.3 eV/Å or for 25 steps, and then, with its top image climbing and looser limits for the others, to 0.04 eV/Å or for 80 steps. A band that passes a resting place is split there. A top image that hasn't settled is then moved on its own, by BFGS. A hop is given up if its ends relax to other places, if over 0.12 eV/Å is left on its top image, or if an atom jumps over 2.2 Å between images. In a larger cell BFGS relaxes each form and saddle to 0.01 eV/Å or for 110 steps, with a saddle kept from moving along its band. Any band still running 120 minutes into the search is stopped, and so is any relaxation at 180 minutes.", "Fixed settings of DFT's correction of a hop: it takes up to 10 quasi-Newton steps, which start from the potential's force constants and move no atom over 0.2 Å. They end once the next is predicted to change the energy by under 0.02 eV, or 0.06 after the last that is allowed, and that change is added. A saddle whose first forces reach 0.15 eV/Å (rms) is also tested by a step off it, if any step is left.", "The remaining notes are on the crystal's structure and ground state.", "r²SCAN puts the magnetic metals Cr, Fe and Co too low in energy beside many of their compounds, so one that has been made can seem unstable, most of all where that element is among its competing phases."], "caution": "Some of these results are doubtful; see the notes after them.", "values": {"barrier_in_all_three_directions_eV": 2.44, "hops_calculated_in_DFT": [{"between": "Cr2 and Cr2", "length_Å": 2.38, "saddle_above_the_lowest_form_eV": 2.15}, {"between": "Cr1 and Cr2", "length_Å": 2.47, "saddle_above_the_lowest_form_eV": 2.44}], "neighbours_of_the_moving_atom": {"at_the_limiting_saddle": "3 B at 2.00 to 2.07 Å and 3 Cr at 2.30 to 2.55 Å", "nearest_other_atom_there": "B at 2.68 Å", "nearest_B_there_had_they_not_moved": "1.89 Å", "nearest_B_when_it_is_on_its_lattice_site": "5 at 2.15 to 2.25 Å"}, "size_correction_in_the_barrier_eV": -0.01, "by_the_learned_potential_alone": {"barrier_in_all_three_directions_eV": 2.31, "energies_along_the_limiting_hop_without_size_correction_eV": [0.0, 0.67, 1.76, 2.21, 2.32, 1.42, 0.74], "limiting_hop_bows_by_Å": 0.1}}, "structure": {"cell": {"a": 5.41, "c": 9.862}, "sites": [["Cr", "4c", 0, 0, 0], ["Cr", "16l", 0.1714, 0.6714, 0.1459], ["B", "4a", 0, 0, 0.25], ["B", "8h", 0.3819, 0.8819, 0]], "relaxed_in": "r²SCAN", "starting_structure": "a calculated one from the Materials Project"}, "ground_state": {"method": "r²SCAN", "program": "dft", "energy_above_hull_meV_per_atom": 39, "magnetic_order": "none"}, "notes_on_the_results": {"notes": ["As the potential relaxes it, without DFT, the vacancy is lowest at Cr1. It is 0.73 eV higher at Cr2.", "On the potential's vacancy and saddle, r²SCAN found forces of 0.13 eV/Å (rms). Relaxing them in r²SCAN moved atoms by up to 0.05 Å. That took 1 step for the vacancy and 1 step for the saddle.", "Of 6 candidate hops, the potential has a finished band for 3. With no correction for the cell's size, it has the limiting hop's top at 2.32 eV. The lowest hop that this calculation left to the potential is one from Cr2 to Cr2, of 2.62 Å along ⟨110⟩, with its top at 2.99 eV. Those with no finished band include one from Cr2 to Cr2, of 2.77 Å in the bc plane, whose roughly relaxed middle lies at 3.70 eV.", "The easiest path takes 2.44 eV, by a calculation that rests partly on structures which only the potential relaxed.", "In the supercell the potential has 2.32 eV for the saddle that limits its own easiest path, and on the same structures, with no atom moved, a second potential, PET-OMat, has 2.46 eV."]}, "run_times": {"this_property": ["The learned potential PET-MAD, relaxations and nudged elastic bands for a vacancy's hops, then single points of the smaller cell in PET-OMat (63 atoms, at least 3 paths, minima and saddles relaxed again with 255 atoms): 2.1 min on 16 vCPUs (AMD EPYC).", "The learned potential PET-MAD, finite-difference Hessian to precondition DFT's steps, 3 runs (63 atoms): 53 to 74 s each on 4 vCPUs, summing to 3.3 min.", "r²SCAN single point, 8 runs (63 atoms, 96 k-points): 30 s to 3.3 min each on 16 vCPUs (AMD EPYC), summing to 15 min.", "Together these used 4.8 vCPU-hours."]}}